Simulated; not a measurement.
{"formula": "Pd5Ge", "space_group": "C2/m", "property": "surface energy and work function", "of": {"face": "(0 0 1)", "terminations": ["Pd, with Pd at 0.97 Å and Pd at 1.51 Å beneath it as cut", "Pd, with Pd at 0.54 Å and Ge at 1.36 Å beneath it as cut"]}, "method": {"name": "r²SCAN on a slab", "program": "dft", "known_error": "In our r²SCAN tests, work functions were 0.2 eV too low on average and up to 0.7 (37 faces of 16 crystals), and five elements' mean surface energies within 21% of measurement; compounds' are untested."}, "notes": ["The surface stress is rough: in our test on one face of a metal, it went from 0.8 to 1.9 N/m with the mesh and the thickness.", "The cut breaks 46.8 Pd–Pd (2.68 to 2.99 Å) and 5.2 Pd–Ge (2.70 Å) bonds per nm², for the two new faces together.", "The slab's two sides differ, so its energy and stress are their means, and any pair of numbers is in the order of the terminations.", "The slab is bare and stoichiometric. A learned potential (PET-OMat) chose its cut and starting positions, from which r²SCAN relaxed it, with its middle held. A reconstruction may have been missed, and no other thickness was tried."], "caution": "Some of these results are doubtful; see the notes after them.", "values": {"mean_surface_energy_J_per_m2": 1.5, "work_function_eV": [4.74, 4.63], "mean_tensile_surface_stress_averaged_over_directions_N_per_m": 1.0, "outer_atoms_move_out_from_slab_middle_A": [{"Pd": -0.34}, {"Pd": -0.1}]}, "structure": {"cell": {"a": 9.028, "b": 4.262, "c": 5.405, "beta": 120.54}, "sites": [["Pd", "2a", 0, 0, 0], ["Pd", "4i", 0.309, 0, 0.6758], ["Pd", "4i", 0.3573, 0, 0.2086], ["Ge", "2c", 0, 0, 0.5]], "relaxed_in": "r²SCAN", "starting_structure": "a calculated one from the Alexandria database", "slab": {"atoms": 18, "thickness_A": 14.0, "surface_cell": {"a": 4.26, "b": 4.99, "gamma": 115.3}}}, "ground_state": {"method": "r²SCAN", "program": "dft", "energy_above_hull_meV_per_atom": 38, "magnetic_order": "none"}, "notes_on_the_results": {"notes": ["Another cut of this face gives 1.47 J/m².", "Another cut of this face, which the learned potential puts about as low or lower, wasn't calculated to the end or failed a check.", "The remaining notes are on the crystal's structure and ground state.", "The crystal lies 38 meV per atom above another structure of this formula, one from the Materials Project in space group C2/m too but with its atoms arranged differently."]}, "run_times": {"this_property": ["The learned potential PET-OMat, first guess at the structure, which DFT may not use (6 atoms): 8 s on 4 vCPUs (AMD EPYC).", "The learned potential PET-OMat, screening and relaxations of candidate slabs, 3 runs (at most 112 atoms): from 33 s (1 face) to 2.9 min (14 faces) on 16 vCPUs, summing to 4.0 min.", "r²SCAN relaxation in a fixed cell, 5 runs (cell with vacuum): from 23 s (18 atoms, 81 k-points, 4 steps) to 2.1 min (36 atoms, 40 k-points, 5 steps) on 16 vCPUs, summing to 6.4 min.", "r²SCAN single point, 9 runs: from 15 s (6 atoms, 2,366 k-points) to 2.3 min (30 atoms, 77 k-points, cell with vacuum) on 16 vCPUs, summing to 8.3 min.", "Together these used 5.0 vCPU-hours.", "These runs were for 5 cuts of its faces together."]}}